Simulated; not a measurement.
{"formula": "CoHfF6", "space_group": "R-3m", "property": "surface energy and band edges", "of": {"face": "(1 1 -2 6)", "termination": "F (out of CoHfF4), with half a plane of F at 0.89 Å, CoHfF3 (out of CoHfF4) at 1.79 Å and 2 F at 2.68 Å beneath it as cut"}, "method": {"name": "r²SCAN+U (U = 2.3 eV on Co) on a slab", "program": "dft"}, "notes": ["The cut isn't flat, but goes round some atoms.", "The cut breaks 8.2 Co–F (2.03 Å) bonds per nm², for the two new faces together.", "In the slab, the orbitals that have a U started from the crystal's own filling. The free atoms were slightly shaken. The outer ions' other fillings weren't searched, and one may lie lower.", "The slab is bare and stoichiometric. A learned potential (PET-OMat) chose its cut and starting positions, from which r²SCAN+U relaxed it.", "The values leave out spin–orbit coupling.", "The remaining notes are on the crystal's structure and ground state.", "In our tests on five chlorides and bromides, the gap in r²SCAN with a U was up to 1.5 eV too narrow. We have tested no fluoride, whose gap may be several eV too narrow.", "r²SCAN+U can choose the wrong magnetic order, or give one to a crystal that really has none.", "With a U, an order of the d orbitals can distort a crystal far more than it really does."], "caution": "Some of these results are doubtful; see the notes after them.", "structure": {"cell": {"a": 5.731, "c": 13.81}, "sites": [["Co", "3a", 0, 0, 0], ["Hf", "3b", 0, 0, 0.5], ["F", "18h", 0.1645, 0.8355, 0.5835]], "relaxed_in": "r²SCAN+U (U = 2.3 eV on Co)", "starting_structure": "a calculated one, made by putting other elements into a structure from the Materials Project or the Crystallography Open Database and relaxing it with the learned potential PET-OMat", "slab": {"atoms": 96, "thickness_A": 10.8, "surface_cell": {"a": 9.89, "b": 15.14, "gamma": 77.1}}}, "values": {"surface_energy_J_per_m2": null, "ionisation_energy_eV": null, "electron_affinity_eV": null}, "ground_state": {"method": "r²SCAN+U", "program": "dft", "energy_above_hull_meV_per_atom": 19, "magnetic_order": "antiferromagnetic"}, "notes_on_the_results": {"notes": ["The slab, or the cell that it's set against, may not have kept the crystal's state of spins and orbitals. More than 3.5 Å below the face, neighbouring atoms move 0.6 Å against each other as the slab relaxes, so it may no longer be a piece of this crystal. So its figures are unreliable, and none is given as a value.", "The remaining notes are on the crystal's structure and ground state.", "The crystal's relaxation began in space group Fm-3m with 8 atoms in the primitive cell, and didn't keep that symmetry."], "on_the_method": {"known_error": "None applies, since it gives no value."}}, "run_times": {"this_property": ["The learned potential PET-OMat, first guess at the structure, which DFT may not use (16 atoms): 10 s on 4 vCPUs (AMD EPYC).", "The learned potential PET-OMat, screening and relaxations of candidate slabs, 3 runs (at most 96 atoms): from 3.9 min (1 face) to 16 min (13 faces) on 16 vCPUs (AMD EPYC), summing to 24 min.", "r²SCAN+U relaxation in a fixed cell, 7 runs (spin-polarised): from 33 s (16 atoms, 84 k-points, 5 steps) to 41 min (96 atoms, 4 k-points, cell with vacuum, 11 steps) on 16 vCPUs, summing to 88 min.", "r²SCAN+U single point (16 atoms, 48 k-points, spin-polarised): 51 s on 4 vCPUs (Intel Xeon).", "r²SCAN+U single point, 7 runs (spin-polarised): from 13 s (16 atoms, 84 k-points) to 2.9 min (80 atoms, 8 k-points, cell with vacuum) on 16 vCPUs, summing to 9.9 min.", "r²SCAN+U single point with band energies (80 atoms, 8 k-points, bands at 22 k-points, spin-polarised, cell with vacuum): 7.9 min on 16 vCPUs (Intel Xeon).", "r²SCAN+U single point with band energies, 2 runs (16 atoms, bands at 1 k-point, spin-polarised): 28 s (30 k-points) and 30 s (24 k-points) on 4 vCPUs.", "HSE06 single point with band energies (16 atoms, 24 k-points, bands at 4 k-points, spin-polarised): 79 s on 16 vCPUs (AMD EPYC).", "HSE06 single point, unfinished (48 atoms, 6 k-points, spin-polarised, cell with vacuum): 20 h on 16 vCPUs (AMD EPYC).", "Together these used 355 vCPU-hours.", "These runs were for 3 cuts of its faces together."]}}